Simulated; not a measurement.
{"property": "capture of carriers at a defect's level", "host": "monoclinic HfO₂", "formula": "HfO2", "space_group": "P2_1/c", "defect": "an interstitial Ag", "symbol": "Ag_i", "level": "(+3/+2)", "series": ["Capture at the levels of Ag_i in monoclinic HfO₂", "Capture at the (+3/+2) level of Ag_i in monoclinic HfO₂, alone and with a neighbouring defect", "Capture at the (+3/+2) level of interstitials in monoclinic HfO₂", "Capture at the (+3/+2) level of interstitial Ag, in several hosts"], "method": "Every value is calculated by DFT, and not measured, in our plane-wave PAW DFT code. Each is under its method's name: the screened hybrid HSE06; DD-r²SCAN, which is r²SCAN with a share of 1/ε∞ = 0.22 of unscreened exact exchange; the middle-range hybrid HISS; or plain r²SCAN, whose gap is too narrow. The cell has 144 sites, on r²SCAN's lattice, with one mean-value k-point and smooth cutoffs centred on 510 eV (HSE06 and HISS) and 540 eV (DD-r²SCAN and r²SCAN). Each charge's start came from a search of many sites, shapes and spins in r²SCAN and HSE06. HSE06 relaxed those starts. To find two states that a downhill path joins, one charge's structure is then given the other charge and relaxed. Each method relaxed both states at those spins, and followed each along the line through the minima, with closed shells kept unpolarised. Lower electronic states were searched for at both minima's structures, and not at the other points. The points take a looser SCF tolerance than the default, which moved a test's energy by under 0.2 meV. Where the carrier leaves its orbital on the defect, the difference of the two curves is extended as a straight line. Levels have Kumagai and Oba's correction (Phys. Rev. B 89, 195205), and count from that method's own band edges. The ions beyond the cell are added, as a second vibration that a point charge displaces, to the relaxation energies, Huang–Rhys factors, light, barriers and cross-sections. Cross-sections follow Alkauskas, Yan and Van de Walle (Phys. Rev. B 90, 075202), on each method's anharmonic curves. All take HSE06's electron–phonon coupling with the bands within 26 meV of the edge, uncorrected for the cell's charge, and a point charge's Sommerfeld factor at HSE06's harmonic mean mass. That analysis is by our own code. There is no spin–orbit coupling, dispersion term, vibrational entropy or narrowing of the gap by vibrations.", "lab_check": {"result": "This kind missed most of the marks that were set before it was compared with measurements. Only its levels passed. The figures are HSE06's, mostly for Si, Ge and GaN, and no gate oxide or silicon nitride was checked.", "levels": "Passed in HSE06 and DD-r²SCAN, and missed in the other two. 55 of 57 were found, and missed by 0.13 eV on average (10% of the gap), and by up to 0.67. DD-r²SCAN's missed by 0.13, HISS's by 0.18 and r²SCAN's by 0.28. Differences within a host missed by 0.14 eV, which is 90% of their mean size, though those over 0.2 eV had the right sign in 93% of pairs. The only three in oxides (Ga₂O₃ and ZnO) were all about 0.4 eV too shallow (34 to 71% of their depth). HSE06's gaps of GaN and AlN are 8% too narrow, and the other hybrids' 5 to 16% too wide. Oxides' gaps may be further off.", "relaxation_energies": "Missed. 20 were too large by 0.17 eV on average (53% of the measured mean), as an offset and not a factor, and the other hybrids' were larger still. In GaN about 0.07 eV of that comes from how the measured ones are defined. Changes within a host were good to 28%, and those over 0.1 eV had the right sign in 96% of pairs. Ten phonon energies were 37% too low, largely as they leave out the ions beyond the cell.", "light": "Missed. All 16 energies were too low, by 0.45 eV on average (17%; DD-r²SCAN's missed by 12% and HISS's by 11%) and by up to 1.3 in ZnO, though changes over 0.2 eV within a host all had the right sign. Ten widths in GaN were within 11% on average, but their order was unreliable.", "cross_sections": "Missed badly. 30 of 44 got a value. The 16 that release under three times their relaxation energy were off by a median factor of 10, and by up to 10⁵. The other 14 were off by a median factor of about 6,000, and by up to 10¹⁰ or more, nearly all too low, as were all 7 at attractive centres.", "barriers": "Missed. The cross-sections' own had a value for only 11, which missed by 0.02 eV on average, or as much as their size. Of the 16 classical barriers on the curves, 8 were under 0.1 eV, and the rest were 0.12 to 2.3 eV. So a high barrier or a small cross-section here doesn't show that the real capture is slow."}, "known_error": "A random sample, of 69 levels of 25 defects, was repeated in HSE06 in a cell about twice as large, at one k-point. In gaps over 2 eV the levels moved by 0.3% of the gap on average, the relaxation energies by 1.5% of their mean and the barriers by 5% of theirs. In narrower gaps those were 1.3%, 7% and 27%, the last mostly in a few cases. Cross-sections typically moved under twofold, but at worst by over 10⁵ (in Ge). By the later, fuller set of those repeats, about one in nine distances between the minima, and one in seven Huang–Rhys factors, moved by 10% or more. Searching 26 crossings in all coordinates changed their barriers by about 20% of their mean, and lowered 5 by over 0.1 eV. In a small cell, VASP's HSE06 repeated 172 sums of the two relaxation energies to 0.3% of their mean in the wider gaps, and to 0.5% in the narrower. In one more it ended in another electronic state, and was 55% higher. A barrier that rests on an extended curve is rough. Searching 47 defects again, with three times the random moves, found a state that was over 0.1 eV lower at 5 of their 154 stable charges (3%), all in oxides.", "definitions": "Q is the mass-weighted distance along the straight line from the higher charge's minimum (x = 0) to the lower's (x = 1). A charge's relaxation energy is its energy at the other's structure above its own minimum. Its phonon energy is from the cell's curvature along Q about that minimum, and its Huang–Rhys factor counts the phonons in its relaxation. A barrier on the curves is the least classical energy at which the two states meet, with the carrier at its band's edge. Tunnelling or a crossing off the line can make a real activation energy far lower, and a repulsive centre's field adds to it. Marcus's is (released − λ)²/4λ, for the mean relaxation energy λ, where the two are within twofold. A capture is inverted if it releases more than the final charge's relaxation energy. Light's energies are vertical ones, between the level and that band's edge. They're given where they lie in the gap and both charges keep the carrier on the defect, and don't show that it glows. A width is at half height, for a Gaussian. It takes one vibration along the line for all those in the cell, and so is narrower than they would give wherever soft and stiff ones both take part. A cross-section is for direct capture by many phonons alone, into one final structure, and is the coefficient over √(3kT/m), with the density-of-states mass. It leaves out capture through excited or hydrogen-like states, other vibrations, Auger capture and light, so a real one can be far larger. The carrier is taken to be in its band, though many oxides trap holes by themselves. A host's atom between the sites, with an empty site beside it, has sometimes just swung aside by about 1 Å, with its bonds whole. A small v is a vacancy.", "notes_with_values_in_HSE06_unless_they_name_another_method": ["In this host HSE06 traps a hole with no defect, about 0.11 eV from its band's edge. So a defect binds one only by as much as its level is deeper than that."], "band_gap_eV": {"HSE06": 5.72, "DD-r²SCAN": 6.58, "HISS": 6.58, "r²SCAN": 4.59}, "level_above_valence_band_eV": {"HSE06": 1.09, "DD-r²SCAN": 1.42, "HISS": 1.46, "r²SCAN": 0.53}, "distance_between_the_minima_u½Å": {"HSE06": 2.07, "DD-r²SCAN": 2.06, "HISS": 2.07, "r²SCAN": 2.02}, "longest_move_of_an_atom_Å": {"HSE06": 0.12, "DD-r²SCAN": 0.12, "HISS": 0.12, "r²SCAN": 0.12}, "part_of_each_relaxation_energy_from_ions_beyond_the_cell_eV": 0.28, "states": [{"charge": 3, "net_spin_μB": 0, "structure_in_HSE06": "One Ag lies between the sites, with 4 O at 1.95 Å and 2 Hf at 2.63 Å.", "relaxation_energy_eV": {"HSE06": 1.05, "DD-r²SCAN": 1.08, "HISS": 1.18, "r²SCAN": 0.85}, "phonon_energy_meV": {"HSE06": 42, "DD-r²SCAN": 43, "HISS": 45, "r²SCAN": 38}, "Huang_Rhys_factor": {"HSE06": 22.0, "DD-r²SCAN": 22.0, "HISS": 23.0, "r²SCAN": 18.0}}, {"charge": 2, "net_spin_μB": 1, "structure_in_HSE06": "One Ag lies between the sites, with 6 O at 2.07 to 2.65 Å and 2 Hf at 2.59 Å.", "relaxation_energy_eV": {"HSE06": 1.2, "DD-r²SCAN": 1.23, "HISS": 1.32, "r²SCAN": 1.04}, "phonon_energy_meV": {"HSE06": 40, "DD-r²SCAN": 41, "HISS": 43, "r²SCAN": 38}, "Huang_Rhys_factor": {"HSE06": 26.0, "DD-r²SCAN": 26.0, "HISS": 28.0, "r²SCAN": 24.0}}], "electron_capture": {"reaction": "Ag_i(+3) + e⁻ → Ag_i(+2)", "centre": "attractive", "energy_released_eV": {"HSE06": 4.63, "DD-r²SCAN": 5.16, "HISS": 5.11, "r²SCAN": 4.05}, "barrier_rests_on_an_extended_curve_in": "HSE06", "barrier_on_the_curves_eV": {"HSE06": 2.21, "DD-r²SCAN": "over 2.5", "HISS": 2.46, "r²SCAN": 1.91}, "Marcus's_barrier_eV": {"HSE06": "over 2.5", "DD-r²SCAN": "over 2.5", "HISS": "over 2.5", "r²SCAN": "over 2.5"}, "emitted_light_eV": {"HSE06": 3.43, "DD-r²SCAN": 3.93, "HISS": 3.79, "r²SCAN": 3.01}, "its_width_at_0_K_eV": {"HSE06": 0.61, "DD-r²SCAN": 0.62, "HISS": 0.65, "r²SCAN": 0.57}, "absorbed_light_that_frees_the_carrier_eV": {"HSE06": 5.68, "DD-r²SCAN": 6.24, "HISS": 6.29}, "doubts_on_the_cross_section": "In HSE06 the capture releases over three times its relaxation energy, where one vibration gives far too little, and other routes usually take over. The coupling along the line is very weak, as it is where symmetry forbids it, so other vibrations, or a band just past the edge, may carry the capture. An attractive centre often captures much faster through its hydrogen-like states.", "direct_multiphonon_cross_section_at_300_K_cm²": {"HSE06": "under 1e-24", "DD-r²SCAN": "under 1e-24", "HISS": "under 1e-24", "r²SCAN": "under 1e-24"}, "in_HSE06": {"coupling_eV_per_u½Å": 0.0, "coupling_taken_at": "Ag_i(+2)", "Sommerfeld_factor_at_300_K": 31.0}}, "hole_capture": {"reaction": "Ag_i(+2) + h⁺ → Ag_i(+3)", "centre": "repulsive", "energy_released_eV": {"HSE06": 1.09, "DD-r²SCAN": 1.42, "HISS": 1.46, "r²SCAN": 0.53}, "barrier_on_the_curves_eV": {"HSE06": 0.0, "DD-r²SCAN": 0.03, "HISS": 0.02, "r²SCAN": 0.04}, "Marcus's_barrier_eV": {"HSE06": 0.0, "DD-r²SCAN": 0.02, "HISS": 0.01, "r²SCAN": 0.04}, "emitted_light_eV": {"DD-r²SCAN": 0.34, "HISS": 0.28}, "absorbed_light_that_frees_the_carrier_eV": {"HSE06": 2.29, "DD-r²SCAN": 2.65, "HISS": 2.78, "r²SCAN": 1.58}, "doubts_on_the_cross_section": "A point charge overstates the repulsion of so heavy or weakly screened a carrier.", "direct_multiphonon_cross_section_at_300_K_cm²": {"HSE06": 1.6e-19, "DD-r²SCAN": 7.8e-20, "HISS": 9.8e-20, "r²SCAN": 4.6e-20}, "its_range_among_the_hybrids_in_decades": 0.3, "in_HSE06": {"coupling_eV_per_u½Å": 0.037, "coupling_taken_at": "Ag_i(+3)", "Sommerfeld_factor_at_300_K": 6.9e-06, "coefficient_at_300_K_cm³_per_s": 1.1e-12, "cross_section_cm²": {"150 K": 4.8e-21, "450 K": 7.6e-19}, "its_activation_energy_near_300_K_eV": 0.11}}, "agreement_between_methods": {"the_level_lies": {"in the gap's lower half": "HSE06, DD-r²SCAN, HISS and r²SCAN"}, "the_lower_barrier_on_the_curves_is": {"the hole's": "HSE06, DD-r²SCAN, HISS and r²SCAN"}, "the_electron's_capture_is": {"inverted": "HSE06, DD-r²SCAN, HISS and r²SCAN"}, "the_hole's_capture_is": {"inverted": "HSE06, DD-r²SCAN and HISS", "not inverted": "r²SCAN"}, "range_of_λ_among_the_hybrids_as_percent_of_its_mean": 10}, "atoms_in_HSE06": {"orbital_that_takes_the_carrier": "By Löwdin's projections at x = 0.5 and one k-point, which can make like atoms differ, it has 32% on Ag1 (mostly d), 15% on O2 (mostly p), 15% on O1 (mostly p), 14% on O3 (mostly p) and 14% on O4 (mostly p), and 1% on the half of the atoms that is furthest from the defect.", "bonds_and_near_distances_that_change_most_Å_from_+3_to_+2": ["O1–Ag1 1.950 → 2.071", "O2–Ag1 1.950 → 2.071", "O4–Ag1 1.953 → 2.066", "O3–Ag1 1.953 → 2.066", "Hf3–O3 2.258 → 2.179", "Hf4–O4 2.258 → 2.179"], "columns": "atom | place at x = 0, in Å from the defect's middle | move to x = 1, in Å | moments at x = 0 and 1, in μB | Bader charges likewise", "nearest_atoms": ["Ag1 | 0.00 0.00 0.00 | 0.00 0.00 0.00 | 0.00 0.40 | 1.11 0.84", "O1 | 0.51 1.68 -0.85 | 0.06 0.10 -0.05 | 0.00 0.14 | -1.18 -1.26", "O2 | -0.51 -1.68 0.85 | -0.06 -0.10 0.05 | 0.00 0.14 | -1.18 -1.26", "O3 | -0.04 0.88 1.74 | 0.00 0.06 0.10 | 0.00 0.14 | -1.18 -1.27", "O4 | 0.04 -0.88 -1.74 | 0.01 -0.06 -0.10 | 0.00 0.14 | -1.18 -1.27", "Hf1 | 1.98 0.22 -1.72 | -0.05 0.00 0.00 | 0.00 -0.01 | 2.71 2.71", "Hf2 | -1.98 -0.22 1.72 | 0.05 0.00 0.00 | 0.00 -0.01 | 2.71 2.71", "O5 | 2.34 -1.24 -0.17 | -0.01 0.00 0.00 | 0.00 0.00 | -1.40 -1.40", "O6 | -2.34 1.24 0.17 | 0.01 0.00 0.00 | 0.00 0.00 | -1.40 -1.40", "Hf3 | 0.80 0.18 3.71 | -0.01 0.03 0.00 | 0.00 0.01 | 2.79 2.79", "Hf4 | -0.80 -0.18 -3.71 | 0.01 -0.03 0.00 | 0.00 0.01 | 2.79 2.79"]}, "curves_in_HSE06": {"columns": "x | Q in u½Å | the cell's energy in eV above its own minimum, of Ag_i(+3) | of Ag_i(+2). Brackets mark a point that the curve leaves out, as one charge's electrons are changing their state there or before it, and a dash one that wasn't obtained.", "points": ["-1.52 | -3.16 | 2.626 | (6.726)", "-1.15 | -2.39 | 1.422 | 4.790", "-0.78 | -1.63 | 0.621 | 3.169", "-0.41 | -0.84 | 0.157 | 1.892", "0.00 | 0.00 | 0.000 | 0.917", "0.25 | 0.52 | 0.054 | 0.503", "0.50 | 1.04 | 0.208 | 0.218", "0.75 | 1.56 | 0.451 | 0.053", "1.00 | 2.07 | 0.769 | 0.000", "1.40 | 2.91 | 1.404 | 0.129", "1.88 | 3.89 | (2.239) | 0.581", "2.39 | 4.95 | (3.129) | 1.374", "2.96 | 6.13 | – | 2.531"]}, "repeats": {"HSE06_in_96_sites_at_one_k_point": {"level_above_valence_band_eV": 1.14, "distance_u½Å": 2.13, "relaxation_energies_eV": [1.07, 1.21], "barriers_eV": {"electron": 2.14, "hole": 0.0}, "sum_of_that_cell's_own_two_relaxation_energies_at_those_structures_eV": {"HSE06 in our DFT code": 1.623, "HSE06 in VASP 6.6.1, at 600 eV": 1.626, "the RPA on HSE06's orbitals, in our DFT code, for which one k-point is rough, above all in a narrow gap": 1.578}}, "HSE06_in_288_sites_at_one_k_point": {"level_above_valence_band_eV": 1.11, "distance_u½Å": 2.19, "relaxation_energies_eV": [1.04, 1.2], "barriers_eV": {"electron": 2.19, "hole": 0.0}, "cross_sections_at_300_K_cm²": {"electron": "under 1e-24", "hole": 1.1e-19}}, "hole's_barrier_in_HSE06_by_a_search_in_all_coordinates_eV": "0.00, by extrapolation"}, "host_crystal": {"primitive_cell_Å": ["5.1136 0.0000 -0.0068", "0.0000 5.1816 0.0000", "-0.8647 0.0000 5.2237"], "supercell_matrix": [[-1, 2, -1], [1, 2, 1], [2, -1, -1]], "nearest_image_Å": 12.4, "means_over_directions_in_r²SCAN": {"optical_permittivity": 4.55, "static_permittivity": 17.6, "mean_longitudinal_optical_phonon_meV": 83}, "masses_of_one_band_and_valley_in_HSE06": {"electron": {"density_of_states": 1.6, "harmonic_mean": 1.3}, "hole": {"density_of_states": 3.1, "harmonic_mean": 2.7}}}, "run_times": ["HSE06 relaxation and search for lower electronic states in our DFT code, 3 runs (145 atoms): 30 to 32 s each on one H100.", "HSE06 in our DFT code: both charges' relaxations, the points of both curves, and the searches for lower electronic states, 3 runs (97 to 289 atoms): 131 to 838 s each on one H100.", "HSE06 relaxation of the perfect supercell, and band edges in the primitive cell, in our DFT code, 3 runs (96 to 288 atoms): 12 to 42 s each on one H200.", "HSE06 electron–phonon couplings with the band edges in our DFT code, 2 runs (145 to 289 atoms): 160 to 701 s each on one H100.", "DD-r²SCAN in our DFT code: both charges' relaxations, the points of both curves, and the searches for lower electronic states (145 atoms): 278 s on one H100.", "DD-r²SCAN relaxation of the perfect supercell, and band edges in the primitive cell, in our DFT code (144 atoms): 17 s on one H200.", "HISS in our DFT code: both charges' relaxations, the points of both curves, and the searches for lower electronic states (145 atoms): 286 s on one H100.", "HISS relaxation of the perfect supercell, and band edges in the primitive cell, in our DFT code (144 atoms): 49 s on one H200.", "r²SCAN in our DFT code: both charges' relaxations, the points of both curves, and the searches for lower electronic states (145 atoms): 1,608 s on 32 vCPUs (AMD EPYC 9755).", "r²SCAN relaxation of the perfect supercell, and band edges in the primitive cell, in our DFT code (144 atoms): 20 s on 32 vCPUs (AMD EPYC).", "HSE06 search for the two states' crossing in all coordinates, in our DFT code (145 atoms): 117 s on one H100.", "two points in the RPA on HSE06's orbitals in our DFT code, in the small cell, 2 runs (97 atoms): 726 to 2,115 s each on one H100."]}